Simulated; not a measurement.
{"formula": "Ta2S", "space_group": "Pbcm", "property": "Bader charges", "method": {"name": "r²SCAN, with Bader's analysis of the density", "program": "our DFT code", "known_error": "In our tests on over 100 crystals, our DFT code's and VASP's mean charges of an element differed by 0.01 e in the median, and by about 0.3 e at most, in perchlorates, where our DFT code's match a calculation with all the electrons."}, "notes": ["Sites are numbered by element in the order of the structure's list, and are given only where an element's atoms differ by 0.05 e or more.", "A Bader charge is not an oxidation state: in a salt it's usually smaller, and in an alloy it also counts how the atoms share the space.", "Our own script averages the atoms' charges, and gives any maximum of the density on a bond between two like atoms of a non-metal or metalloid to those atoms.", "Electrons between the atoms, as in an electride, count as an atom's unless the density has a maximum there.", "The values leave out spin–orbit coupling."], "values": {"mean_charges_e": {"Ta": 0.61, "S": -1.22}, "charges_of_unlike_sites_e": {"Ta1": 0.25, "Ta2": 0.77, "Ta3": 0.63, "Ta4": 0.7, "S1": -1.38, "S2": -1.15}, "mean_basin_volumes_Å3": {"Ta": 16.6, "S": 19.5}}, "structure": {"cell": {"a": 7.386, "b": 5.616, "c": 15.254}, "sites": [["Ta", "4d", 0.0088, 0.1329, 0.25], ["Ta", "4d", 0.3498, 0.8719, 0.25], ["Ta", "8e", 0.0956, 0.6045, 0.5908], ["Ta", "8e", 0.2822, 0.1044, 0.6545], ["S", "4c", 0.1778, 0.25, 0], ["S", "8e", 0.4126, 0.7334, 0.5982]], "relaxed_in": "r²SCAN", "starting_structure": "a measured one from the Crystallography Open Database"}, "ground_state": {"method": "r²SCAN", "program": "our DFT code", "energy_above_hull_meV_per_atom": 27, "magnetic_order": "none"}, "notes_on_the_results": {"notes": ["The remaining notes are on the crystal's structure and ground state.", "An estimate puts this formula's other structure higher. It rests on a stored DFT result in our DFT code's r²SCAN+rVV10, shifted by a fit to the scale of our DFT code's r²SCAN. Only the shift depends on a structure that a learned potential relaxed."]}, "run_times": {"this_property": ["Our DFT code, r²SCAN single point with Bader charges (36 atoms, 168 k-points): 94 s on 16 vCPUs (AMD EPYC)."]}}